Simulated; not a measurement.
{"formula": "Rb2(HF)(BF4)F", "space_group": "Cm", "property": "effective masses", "method": {"name": "r²SCAN without spin–orbit coupling or phonons, as the bare bands' conductivity masses, averaged over each edge's carriers at 300 K", "program": "The DFT code and BoltzTraP2 26.3.1", "known_error": "We have no test on bands as narrow as its holes', whose masses depend strongly on the functional, and whose real carriers often hop as small polarons, while in our tests the electrons' masses of 12 semiconductors were 8% off HSE06's."}, "notes": ["A carrier's mass is the harmonic mean over directions.", "The distance to the next band is the least at one k-point, among the states within 0.1 eV of the edge.", "Values are capped at 50 mₑ. A heavier mass is only rough, and the interpolation's noise can make it far too light.", "The remaining notes are on the crystal's structure and ground state.", "The gap of a halide in r²SCAN is typically 25 to 35% too narrow, by our tests."], "structure": {"cell": {"a": 8.051, "b": 8.014, "c": 5.778, "beta": 124.82}, "sites": [["Rb", "4b", 0, 0.2377, 0], ["B", "2a", 0.4672, 0, 0.4717], ["H", "2a", 0.8924, 0, 0.4081], ["F", "2a", 0.3411, 0, 0.1723], ["F", "2a", 0.3412, 0, 0.567], ["F", "2a", 0.7998, 0, 0.1494], ["F", "2a", 0.9678, 0, 0.6304], ["F", "4b", 0.0847, 0.3558, 0.5615]], "relaxed_in": "r²SCAN", "starting_structure": "a calculated one from the Alexandria database"}, "values": {"electron_mass_mₑ": 0.56, "electron_masses_by_direction_mₑ": {"at 2° from the normal to the bc plane": 0.54, "across that direction": 0.57}, "electron_density_of_states_mass_mₑ": 0.55, "effective_density_of_conduction_states_at_300_K_per_cm3": 1e+19, "conduction_bottom_at": "Γ", "distance_to_the_next_conduction_band_eV": 2.2, "hole_mass_mₑ": 22, "hole_masses_by_direction_mₑ": {"at 3° from a": 15, "along b": 16, "at 3° from the normal to the ab plane": "over 50"}, "hole_density_of_states_mass_mₑ": 24, "effective_density_of_valence_states_at_300_K_per_cm3": 3e+21, "valence_top_at": "Γ", "distance_to_the_next_valence_band_eV": 0.0}, "ground_state": {"method": "r²SCAN", "program": "dft", "energy_above_hull_meV_per_atom": 30, "magnetic_order": "none"}, "notes_on_the_results": {"notes": ["Holes, whose edge lies at Γ: 15.3 mₑ at 3° from a, 15.8 along b and 140 at 3° from the normal to the ab plane, with a harmonic mean of 22.0. Their density-of-states mass, with all bands and valleys, is 24.1 mₑ. At the edge's own wavevector, the next band lies 0.04 eV lower. Among the states within 0.1 eV of the edge, that vertical distance falls to zero."]}, "run_times": {"this_property": ["r²SCAN single point with band energies (10 atoms, 60 k-points, bands at 97 k-points): 14 s on 4 vCPUs (Intel Xeon).", "r²SCAN single point with band energies, 4 runs (10 atoms, 60 k-points): from 8 s (bands at 142 k-points) to 14 s (bands at 282 k-points) on 16 vCPUs (Intel Xeon), summing to 42 s.", "BoltzTraP2, band interpolation and Boltzmann transport (10 atoms, 4 bands, 497 irreducible k-points): 5 s on 4 vCPUs (AMD EPYC).", "Together these used 12 vCPU-minutes."]}}